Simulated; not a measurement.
{"material": "amorphous Hf₅₁Sc₃₀Sr₁₉ oxide", "family": "amorphous high-κ oxides", "design": {"base": "Hf", "second": "Sc", "second_percent": 30, "third": "Sr", "third_percent": 19, "fourth": null, "fourth_percent": 0, "nitrogen": 0}, "nominal_atomic_percent": {"Hf": 19.17, "O": 62.41, "Sc": 11.28, "Sr": 7.14}, "method": "One cell of this glass, which learned potentials quenched from the melt and DFT then relaxed. One cell's values scatter about the glass's. Springs kept the hot anions from pairing. So fast a quench leaves more disorder than a real glass has, and the composition may really crystallise or unmix. VASP then calculated the cells in r²SCAN+rVV10 at one k-point, without spin. A cell counts as relaxed if no force is over 0.15 eV/Å. A learned potential proposes how the ions follow a strain or a field, and directions in which it slides are pinned. That can leave one cell's modulus a fifth too high. The moduli are Voigt's averages, an upper bound. Neighbours are counted within 1.32 times the cation's usual distance to its three nearest anions, and their means are over the cations. The mean bond length averages each kind of bond's median. The formation energy is from the elements' crystals and molecules, whose runs had their own cutoff and k-meshes, with no correction. The electrons' responses are plain r²SCAN's. The spectrum is of independent electrons on a finer mesh, with the empty bands raised by HSE06's shift. Tauc's line is fitted where α is 30,000 to 200,000 per cm, and no gap is given where it ends well below the cells' lowest transitions. The index is at 633 nm, from ε∞ in a finite field, with that spectrum's dispersion.", "check_against_measurements": {"summary": "Against measurements on dense films and bulk glasses of oxides and oxynitrides, this method's mean error, and its root-mean-square error in a change, were: density 1% low and 5% (45 cases); Young's modulus 18% low and 21% (29 cases); index 1% high and 3% (34 cases); dielectric constant κ 3% low and 37% (76 cases); Tauc gap 13% low and 23% (31 cases, and 1 with no value). Over amorphous materials of all sorts, they were 1% high and 2% for 50 bond lengths, and 1% high and 13% for 53 coordination numbers. No formation energy or thermal conductivity was compared.", "properties": {"density": {"bar": "met", "least_change_taken_as_resolved": "12%"}, "Young's modulus": {"bar": "missed, with an error in a change of 21% (23% among films), against a bar of 11% and 64% for predicting no change", "least_change_taken_as_resolved": "26%"}, "refractive index": {"bar": "missed, with an error in a change of 4.1% among films, against a bar of 3.5% and 19% for predicting no change", "least_change_taken_as_resolved": "7%"}, "dielectric constant κ": {"bar": "missed, with an error in a change of 37% (45% among films), against a bar of 15% and 90% for predicting no change", "least_change_taken_as_resolved": "57%"}, "Tauc gap": {"bar": "missed, with an error in a change of 23%, against a bar of 9% and 39% for predicting no change", "least_change_taken_as_resolved": "26%"}, "mean bond length": {"bar": "missed, with an error in a change of 2.7% among films, against a bar of 2% and 22% for predicting no change", "least_change_taken_as_resolved": "4%"}, "mean coordination number": {"bar": "missed, with an error in a change of 13% (15% among films), against a bar of 10% and 69% for predicting no change", "least_change_taken_as_resolved": "17%"}}}, "atoms_in_the_cell": {"Hf": 19, "O": 63, "Sc": 12, "Sr": 7}, "density_g_per_cm3": 6.801, "youngs_modulus_gpa": 111.993, "mean_coordination": 6.079, "mean_bond_length_angstrom": 2.196, "formation_energy_ev_per_atom": -3.672, "bulk_modulus_gpa": 98.207, "shear_modulus_gpa": 42.748, "failures": [], "structure_from_the_learned_potential": {"cubic_cell_side_angstrom": 11.093, "positions_angstrom": {"Hf": [[0.521, 2.813, 8.577], [5.464, 6.691, 2.43], [6.837, 3.754, 2.092], [2.493, 0.177, 8.603], [9.869, 10.01, 4.109], [1.36, 8.93, 1.823], [6.84, 10.186, 2.845], [4.26, 10.954, 0.679], [3.621, 6.577, 4.982], [5.845, 3.966, 5.522], [6.098, 10.807, 6.049], [9.585, 3.738, 10.81], [5.536, 1.572, 8.32], [9.491, 8.702, 0.551], [10.896, 0.601, 10.76], [3.304, 5.391, 7.98], [0.307, 4.63, 5.916], [10.779, 3.194, 2.743], [8.391, 3.948, 7.468]], "O": [[8.753, 4.967, 9.32], [6.196, 8.313, 3.201], [0.206, 10.228, 1.003], [5.167, 10.857, 4.058], [2.354, 5.316, 0.705], [6.92, 2.964, 8.503], [7.58, 3.479, 0.273], [8.077, 7.965, 8.147], [5.219, 1.716, 6.107], [6.16, 2.846, 3.803], [10.832, 4.819, 4.044], [10.273, 4.808, 1.288], [4.0, 1.491, 1.752], [5.377, 7.741, 8.782], [1.217, 2.985, 5.216], [3.742, 3.558, 4.408], [10.868, 7.596, 1.86], [6.98, 5.271, 6.789], [7.725, 2.987, 5.8], [2.208, 9.459, 7.697], [8.765, 9.611, 2.338], [8.631, 3.543, 3.054], [5.472, 5.717, 4.453], [4.459, 10.737, 7.633], [7.842, 10.813, 4.743], [10.289, 3.127, 7.077], [10.264, 1.442, 3.853], [9.703, 8.25, 4.72], [1.864, 7.878, 0.184], [5.326, 0.972, 10.261], [7.931, 7.766, 0.08], [5.845, 8.886, 6.26], [10.862, 8.174, 7.906], [1.443, 1.644, 10.057], [7.313, 1.099, 2.405], [7.054, 0.148, 7.769], [1.753, 4.117, 7.582], [3.256, 8.513, 5.248], [3.103, 10.333, 10.302], [0.966, 9.719, 3.727], [2.529, 7.051, 8.841], [4.402, 6.664, 6.822], [5.056, 7.199, 0.582], [10.568, 7.429, 10.318], [9.155, 10.407, 10.505], [0.272, 4.357, 9.943], [7.164, 5.701, 2.039], [10.188, 2.113, 0.969], [6.06, 10.195, 0.98], [1.889, 5.991, 5.753], [10.617, 10.66, 5.857], [3.563, 2.036, 8.433], [9.834, 5.599, 6.843], [3.376, 6.541, 2.984], [4.867, 4.366, 1.732], [1.58, 3.194, 2.236], [3.222, 9.761, 2.096], [9.865, 2.036, 9.531], [0.492, 10.53, 9.247], [4.362, 4.065, 6.863], [4.187, 5.027, 9.68], [1.385, 1.352, 7.264], [2.75, 0.832, 4.789]], "Sc": [[3.431, 6.682, 10.748], [4.041, 8.67, 7.485], [6.525, 7.227, 7.159], [3.178, 10.115, 4.081], [1.126, 8.542, 9.28], [0.719, 1.084, 5.275], [0.515, 6.071, 0.406], [8.166, 1.895, 4.112], [4.408, 1.775, 3.712], [9.619, 6.793, 8.507], [3.018, 4.5, 2.578], [3.02, 2.599, 6.317]], "Sr": [[7.585, 1.086, 0.051], [6.613, 5.747, 10.358], [6.66, 9.317, 9.806], [9.167, 6.347, 3.295], [0.796, 8.299, 5.877], [3.289, 3.082, 10.934], [9.443, 10.216, 7.864]]}}, "structure_relaxed_by_dft": {"cubic_cell_side_angstrom": 11.068, "positions_angstrom": {"Hf": [[0.51, 2.781, 8.555], [5.478, 6.668, 2.432], [6.831, 3.696, 2.092], [2.483, 0.177, 8.574], [9.846, 10.008, 4.092], [1.379, 8.878, 1.838], [6.826, 10.183, 2.837], [4.234, 10.925, 0.666], [3.614, 6.548, 4.972], [5.839, 3.953, 5.526], [6.067, 10.802, 6.04], [9.582, 3.713, 10.8], [5.516, 1.591, 8.3], [9.492, 8.67, 0.567], [10.868, 0.582, 10.754], [3.265, 5.385, 7.94], [0.306, 4.618, 5.91], [10.769, 3.188, 2.756], [8.38, 3.953, 7.459]], "O": [[8.754, 4.951, 9.311], [6.205, 8.304, 3.189], [0.243, 10.182, 0.995], [5.159, 10.847, 4.058], [2.391, 5.327, 0.682], [6.883, 2.996, 8.505], [7.591, 3.453, 0.268], [8.024, 7.932, 8.169], [5.205, 1.748, 6.1], [6.153, 2.834, 3.813], [10.833, 4.832, 4.027], [10.268, 4.792, 1.292], [3.971, 1.476, 1.752], [5.305, 7.728, 8.788], [1.182, 2.966, 5.166], [3.722, 3.565, 4.388], [10.86, 7.562, 1.864], [6.965, 5.264, 6.78], [7.719, 2.975, 5.804], [2.18, 9.448, 7.655], [8.75, 9.62, 2.326], [8.631, 3.537, 3.067], [5.467, 5.701, 4.44], [4.426, 10.733, 7.58], [7.815, 10.809, 4.726], [10.261, 3.123, 7.059], [10.24, 1.415, 3.834], [9.679, 8.238, 4.698], [1.877, 7.867, 0.175], [5.277, 0.999, 10.241], [7.939, 7.707, 0.114], [5.838, 8.877, 6.252], [10.811, 8.173, 7.889], [1.444, 1.624, 10.035], [7.278, 1.14, 2.376], [7.023, 0.175, 7.767], [1.734, 4.083, 7.552], [3.253, 8.486, 5.243], [3.101, 10.278, 10.254], [0.974, 9.726, 3.729], [2.497, 7.051, 8.787], [4.404, 6.653, 6.803], [5.075, 7.184, 0.579], [10.562, 7.415, 10.291], [9.141, 10.368, 10.489], [0.291, 4.34, 9.922], [7.152, 5.654, 2.039], [10.182, 2.096, 0.983], [6.039, 10.186, 0.981], [1.893, 5.97, 5.781], [10.568, 10.643, 5.855], [3.536, 2.045, 8.395], [9.811, 5.592, 6.826], [3.377, 6.547, 2.973], [4.869, 4.327, 1.724], [1.586, 3.197, 2.193], [3.231, 9.736, 2.096], [9.838, 2.019, 9.512], [0.488, 10.517, 9.217], [4.334, 4.072, 6.835], [4.172, 5.028, 9.634], [1.367, 1.348, 7.236], [2.761, 0.841, 4.799]], "Sc": [[3.462, 6.714, 10.674], [4.008, 8.661, 7.45], [6.477, 7.212, 7.158], [3.176, 10.092, 4.079], [1.111, 8.535, 9.267], [0.721, 1.055, 5.257], [0.542, 6.031, 0.384], [8.155, 1.887, 4.122], [4.387, 1.779, 3.694], [9.588, 6.782, 8.503], [3.02, 4.502, 2.552], [3.0, 2.589, 6.292]], "Sr": [[7.554, 1.078, 0.01], [6.597, 5.66, 10.343], [6.639, 9.235, 9.837], [9.143, 6.324, 3.285], [0.775, 8.276, 5.869], [3.274, 3.085, 10.9], [9.396, 10.203, 7.857]]}}, "run_times": ["melt and quench on the learned potential PET-MAD-S 1.6 (with VASP's single points, to correct its pressure), 6 runs (96 to 101 atoms): 6,600 to 7,264 s each on 4 vCPUs (AMD EPYC).", "r²SCAN+rVV10 relaxation in VASP, 6 runs (96 to 101 atoms): 498 to 2,868 s each on 16 vCPUs (AMD EPYC, Intel Xeon).", "r²SCAN response to a field in VASP, 4 runs (96 to 101 atoms): 1,071 to 2,615 s each on 16 vCPUs (AMD EPYC, Intel Xeon).", "r²SCAN+rVV10 force constants in VASP, 4 runs (96 to 101 atoms): 845 to 1,015 s each on 16 vCPUs (AMD EPYC, Intel Xeon).", "r²SCAN+rVV10 elastic constants in VASP, 6 runs (96 to 101 atoms): 1,321 to 2,465 s each on 16 vCPUs (AMD EPYC, Intel Xeon).", "HSE06 levels in VASP, 4 runs (96 to 101 atoms): 321 to 436 s each on 16 vCPUs (AMD EPYC, Intel Xeon).", "r²SCAN optical spectrum in VASP, 4 runs (96 to 101 atoms): 941 to 1,376 s each on 16 vCPUs (AMD EPYC)."]}